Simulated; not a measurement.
{"material": "amorphous Hf₄₂La₃₁Al₁₅Zr₁₂ oxide", "nominal_atomic_percent": {"Al": 5.42, "Hf": 15.16, "La": 11.19, "O": 63.9, "Zr": 4.33}, "how_its_cells_were_made": "The learned potential PET-MAD-S 1.6 cooled 6 melts of about 99 atoms (starting temperature 4100 to 4500 K) at 90 to 99 K/ps, with its pressure corrected to DFT's, to 45% of their starting temperature, and then to 300 K in a few ps. VASP, in r²SCAN+rVV10 without spin, then relaxed each glass's atoms and volume at 0 K. Springs kept the hot anions from pairing. So fast a quench leaves more disorder than a real glass has, and the composition may really crystallise or unmix.", "cell": "Number 1 of 6. One cell's values scatter about the glass's.", "atoms_in_the_cell": {"Al": 5, "Hf": 15, "La": 11, "O": 62, "Zr": 4}, "structure": {"method": "A learned potential's quench, last relaxed in r²SCAN+rVV10 by our DFT code.", "cubic_cell_side_angstrom": 10.916, "positions_angstrom": {"Al": [[10.58, 5.57, 6.11], [5.06, 8.42, 1.08], [7.57, 8.63, 10.12], [1.26, 4.96, 0.08], [9.99, 8.84, 3.98]], "Hf": [[2.78, 7.65, 9.48], [2.98, 1.93, 10.37], [8.71, 1.92, 5.5], [0.4, 10.65, 10.1], [9.51, 4.15, 3.2], [3.57, 10.78, 7.98], [8.5, 0.94, 9.2], [0.7, 0.77, 5.46], [5.95, 0.81, 0.23], [0.03, 3.05, 8.43], [10.47, 8.31, 1.17], [0.98, 6.31, 3.16], [4.63, 6.18, 3.94], [3.63, 0.91, 4.86], [6.1, 1.19, 7.01]], "La": [[6.26, 9.96, 3.8], [9.0, 0.8, 2.29], [7.51, 6.66, 2.0], [1.6, 2.47, 2.65], [8.72, 9.28, 6.78], [10.55, 6.75, 9.05], [2.64, 9.86, 2.16], [3.16, 3.98, 6.81], [4.67, 5.01, 10.71], [5.78, 3.09, 3.08], [2.26, 8.28, 5.8]], "O": [[2.17, 5.78, 9.76], [8.82, 3.15, 8.76], [3.61, 8.79, 7.96], [10.67, 4.47, 10.12], [4.23, 4.37, 4.69], [1.63, 0.3, 3.7], [1.33, 7.65, 7.93], [2.84, 6.98, 3.44], [2.34, 10.67, 6.3], [2.11, 2.29, 5.36], [7.97, 1.83, 0.17], [6.65, 5.81, 7.25], [7.4, 10.39, 10.32], [3.92, 9.92, 4.19], [5.5, 7.89, 2.74], [5.07, 5.24, 2.07], [7.31, 8.28, 8.46], [6.73, 5.7, 4.1], [8.32, 0.12, 4.67], [8.93, 9.05, 2.53], [4.1, 1.61, 6.99], [4.34, 0.47, 9.78], [4.85, 3.92, 8.5], [8.99, 7.77, 4.86], [4.96, 10.16, 1.27], [6.38, 7.8, 0.19], [9.74, 10.12, 8.93], [8.03, 4.42, 1.74], [0.68, 4.39, 3.45], [1.95, 0.81, 0.69], [7.15, 4.69, 10.17], [10.45, 1.82, 6.85], [10.4, 1.56, 9.89], [6.54, 1.74, 8.94], [10.73, 9.79, 5.31], [10.61, 10.33, 1.05], [6.75, 8.14, 5.83], [6.67, 0.89, 2.17], [0.56, 4.62, 7.27], [5.67, 1.12, 4.95], [9.01, 7.76, 10.81], [3.48, 8.03, 0.46], [7.14, 2.94, 6.46], [1.99, 2.86, 8.84], [10.13, 2.94, 1.62], [5.52, 10.19, 7.23], [8.06, 2.77, 3.78], [4.27, 7.0, 5.89], [10.39, 1.88, 4.2], [1.93, 0.27, 9.02], [0.73, 6.57, 5.18], [8.11, 0.61, 7.2], [0.54, 8.41, 3.01], [0.9, 8.62, 10.47], [0.76, 6.36, 1.07], [2.34, 3.68, 0.6], [3.8, 1.78, 3.09], [9.74, 6.18, 2.77], [4.8, 2.51, 0.41], [4.58, 6.78, 9.05], [9.32, 4.69, 5.25], [9.46, 6.55, 7.11]], "Zr": [[6.82, 4.03, 8.26], [7.8, 6.31, 5.65], [5.5, 7.82, 7.47], [8.83, 3.62, 0.04]]}}, "density": {"method": "The volume that VASP's r²SCAN+rVV10 gave after the learned potential's quench.", "known_error": "It was 4% from the measured density (root mean square) in 45 oxide glasses and dense films.", "g_per_cm3": 7.27}, "thermal_conductivity": {"method": "Calculated by the harmonic theory of Allen and Feldman, in r²SCAN+rVV10 without spin, by our plane-wave PAW DFT code. That relaxed the cell's atoms again at its volume, to 0.003 eV/Å, and found its force constants by perturbation theory, at 500 eV and Γ. They were interpolated to 4×4×4 wavevectors, with the long-ranged forces of the Born charges. A mode's diffusivity sums its couplings to the others by the heat flux, and we gave that sum's delta function a Gaussian's standard deviation of 1.1 meV, which is four spacings of the lower half of the modes. The modes have Bose–Einstein statistics, and the structure is frozen at every temperature. Anharmonicity, the long free paths of sound waves, any electrons' heat and a film's interfaces are left out.", "known_error": "It usually reads low, and it failed its check on films. For about 55 bulk oxide glasses at room temperature, it gave a median 0.8 of the measured value, and 0.65 to 1.1 for eight in ten. About a quarter of those were measured as diffusivities, which we multiplied by our own heat capacities. For 19 oxide and nitride films the median was 0.8 too, but that range was 0.5 to 1.6, and it predicted the changes between one laboratory's films no better than assuming none. In–Zn and In–Ga–Zn oxides read 0.45 to 0.75, and no oxide of Hf or Zr could be checked. Other temperatures are nearly unchecked, and the cold values can be much lower still, as Si₃N₄'s was at 100 K.", "at_300_k_w_per_m_k": 0.795, "along_x_y_and_z_at_300_k_w_per_m_k": [0.841, 0.712, 0.833], "by_temperature_w_per_m_k": {"100 K": 0.396, "150 K": 0.548, "200 K": 0.661, "250 K": 0.74, "300 K": 0.795, "400 K": 0.863, "500 K": 0.9, "600 K": 0.922}}, "dielectric_response": {"method": "Perturbation theory in r²SCAN+rVV10 by our DFT code, on a shifted 2×2×2 mesh, with the ions' part from the harmonic modes at Γ. One soft mode can dominate that part in a cell.", "known_error": "These weren't themselves checked against measurements. In 356 oxide cells both constants were a median 2% above those of a method in VASP, whose static constant erred by about 25% against measured oxides. That one was 1.6 to 1.8 times too high for five of nine films with much La or Zr, and only 0.4 to 0.6 of the four highest measured constants, those of Nb₂O₅, SrTa₂O₆, LaLuO₃ and a bismuth borate.", "electronic_dielectric_constant": 4.19, "static_dielectric_constant": 20.4, "mean_born_charges_e": {"Al": 2.87, "Hf": 4.83, "La": 4.22, "O": -2.47, "Zr": 5.02}}, "run_times": ["r²SCAN+rVV10 relaxation, perturbation theory with a field and Allen–Feldman sums in our DFT code (97 atoms): 620 s on 16 vCPUs (AMD EPYC)."]}